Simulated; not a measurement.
{"formula": "Na2ScPaSe4", "space_group": "P2/m", "property": "relaxed structure and formation energy", "method": {"name": "r²SCAN", "program": "dft", "known_error": "On compounds of Pa to Cm in our tests, with or without rVV10, it missed over 50 measured formation enthalpies by 0.07 to 0.08 eV per atom and 147 volumes by 2.2% on average. Its competing phases and elements may have used any of our builds. Put on one zero, their energies agreed within 0.13 meV per atom in nine of ten, but about one magnetic run in fifty ended in another state."}, "notes": ["A learned potential took the relaxation's first steps, and DFT finished it. No distortion of lower symmetry was looked for, except any that an order of spins or orbitals brings, so the crystal may be unstable against one.", "The values with spin–orbit coupling rest on a further run, with no atom moved and the spins started along c. All the others leave it out. With Pa to Cm we haven't tested the coupling's effect on the formation energy against measurement, and it can differ much between functionals and between programs.", "The hull is built from a list of measured and predicted phases of these elements, in the same method. Most of those were relaxed by a learned potential and then loosely by DFT, which in a few left the potential's cell as it was.", "In our tests the cohesive energies of 22 transition metals missed by 0.4 eV per atom on average, and a compound carries its elements' errors in proportion.", "In our tests the cohesive energies of Th to Cm missed by up to 1 eV per atom.", "The states at the Fermi level are averaged over about 0.1 eV.", "A label such as Na1 counts that element's sites, in the structure's order.", "Our list of phases has no other structure of this formula, so none was compared.", "Few compounds of Pa have been made, so a missing competing phase is likelier than usual.", "A partly filled 5f shell has several states in r²SCAN, and a calculation can end in one that is up to 0.1 eV per atom above the lowest, with another gap and another ranking of the magnetic orders.", "The moments on protactinium are the spins alone, without the orbital moment, which opposes the spin and is usually as large or larger. The real moments on protactinium, and their order, may be quite different, or they may vanish.", "Protactinium has no stable isotope, so this crystal is radioactive.", "r²SCAN puts the filled 5f levels of protactinium too high and the empty ones too low, which can close a gap.", "r²SCAN can give a metal moments that are too large, or that the real one lacks, and can choose the wrong order."], "values": {"formation_energy_eV_per_atom": -1.664, "energy_above_hull_meV_per_atom": 31, "cohesive_energy_eV_per_atom": 4.5, "band_gap_eV": 0.0, "states_at_fermi_level_per_eV_per_atom": 0.37, "unenhanced_sommerfeld_coefficient_mJ_per_K2_per_mol_of_atoms": 0.86, "density_g_per_cm3": 5.38, "volume_Å3_per_atom": 24.62, "magnetic_order": "antiferromagnetic", "kind_of_order_is_decided_in_this_method": true, "net_moment_μB_per_formula_unit": 0.0, "formation_energy_with_spin_orbit_eV_per_atom": -1.662, "band_gap_with_spin_orbit_eV": 0.0, "states_at_fermi_level_with_spin_orbit_per_eV_per_atom": 0.44, "dimensions_of_bonding": 3, "is_polar": false, "nearest_neighbours_Å": {"Sc–Se": 2.77, "Pa–Se": 2.87, "Na–Se": 2.93}, "neighbours": {"Na1": "6 Se (4 at 2.93 and 2 at 2.96 Å) [NaSe₆ octahedron, angles 83 to 97°]", "Na2": "6 Se (2 at 3.04 and 4 at 3.06 Å) [NaSe₆ octahedron, angles 81 to 99°]", "Sc": "6 Se (4 at 2.77 and 2 at 2.78 Å) [ScSe₆ octahedron]", "Pa": "6 Se (2 at 2.87 and 4 at 2.90 Å) [PaSe₆ octahedron, angles 87 to 93°]", "Se1": "2 Sc at 2.77 Å, 1 Pa at 2.87 Å and 3 Na (1 at 2.96 and 2 at 3.06 Å)", "Se2": "1 Sc at 2.78 Å, 2 Pa at 2.90 Å and 3 Na (2 at 2.93 and 1 at 3.04 Å)"}, "shortest_distances_of_other_pairs_Å": {"Na–Na": 3.99, "Sc–Sc": 3.99, "Pa–Pa": 3.99}, "lowest_mixture_of_other_formulas": [{"formula": "NaScSe2", "space_group": "R-3m", "share_of_atoms": 0.5, "formation_energy_eV_per_atom": -1.843, "structure_is_by_analogy": true}, {"formula": "Na2PaSe3", "space_group": "C2/m", "share_of_atoms": 0.375, "formation_energy_eV_per_atom": -1.61, "structure_is_from": "OQMD"}, {"formula": "PaSe", "space_group": "C2/m", "share_of_atoms": 0.125, "formation_energy_eV_per_atom": -1.359, "structure_is_by_analogy": true}], "energy_above_that_mixture_meV_per_atom": 31}, "structure": {"cell": {"a": 7.022, "b": 3.991, "c": 7.383, "beta": 107.86}, "sites": [["Na", "1a", 0, 0, 0], ["Na", "1e", 0.5, 0.5, 0], ["Sc", "1f", 0, 0.5, 0.5], ["Pa", "1g", 0.5, 0, 0.5], ["Se", "2m", 0.2305, 0, 0.7243], ["Se", "2n", 0.2409, 0.5, 0.2633]], "relaxed_in": "r²SCAN", "before_relaxation": {"source": "a calculated one from the Alexandria database", "space_group": "P2/m", "cell": {"a": 6.985, "b": 4.005, "c": 7.464, "beta": 107.8}, "sites": [["Na", "1a", 0, 0, 0], ["Na", "1e", 0.5, 0.5, 0], ["Sc", "1f", 0, 0.5, 0.5], ["Pa", "1g", 0.5, 0, 0.5], ["Se", "2m", 0.2318, 0, 0.7235], ["Se", "2n", 0.2438, 0.5, 0.2658]]}}, "notes_on_the_results": {"notes": ["Through its 6 Se, Na1 shares edges with 6 Na, 4 Sc and 2 Pa, and corners with 6 Pa. Through its 6 Se, Na2 shares edges with 6 Na, 2 Sc and 4 Pa, and corners with 6 Sc. Through its 6 Se, Sc shares edges with 6 Na, 2 Sc and 4 Pa, and corners with 6 Na. Through its 6 Se, Pa shares edges with 6 Na, 4 Sc and 2 Pa, and corners with 6 Na.", "The formation energy is relative to bcc Na, hcp Sc (ferromagnetic in r²SCAN, unlike the real metal; the moments lower that metal by about 40 meV per Sc atom), tetragonal Pa and trigonal Se."]}, "run_times": {"relaxation_and_ground_state": ["The learned potential PET-MAD, first guess at the structure, which DFT may not use (8 atoms): 9 s on 4 vCPUs (AMD EPYC).", "r²SCAN single point, 2 runs (8 atoms): 18 s (240 k-points, light settings) and 27 s (50 k-points, spin-polarised) on 4 vCPUs (Intel Xeon).", "r²SCAN single point, 15 runs (spin-polarised): from 12 s (8 atoms, 240 k-points, light settings) to 62 s (16 atoms, 120 k-points, light settings) on 16 vCPUs, summing to 6.8 min.", "r²SCAN relaxation (8 atoms, 200 k-points, spin-polarised, 5 steps): 24 s on 16 vCPUs (Intel Xeon).", "r²SCAN single point with band energies (16 atoms, 240 k-points, bands at 182 k-points, spin-polarised): 85 s on 16 vCPUs (Intel Xeon).", "r²SCAN single point with density of states (16 atoms, 56 k-points, 448-point k-mesh for the density of states, spin-polarised): 35 s on 16 vCPUs (Intel Xeon).", "r²SCAN+SOC single point with density of states (16 atoms, 56 k-points, 448-point k-mesh for the density of states): 3.7 min on 16 vCPUs (Intel Xeon).", "Together these used 3.5 vCPU-hours."]}}